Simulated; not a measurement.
{"formula": "Na2CrSbTe4", "space_group": "P2/m", "property": "Mössbauer parameters", "of": {"nucleus": "121Sb"}, "method": {"name": "r²SCAN+rVV10", "program": "dft", "known_error": "In our tests its isomer shifts missed 16 measured ones by 0.5 mm/s on average, and its quadrupole couplings missed 83 measured ones of various elements, three of them Sb's, by 10% in the median."}, "notes": ["The parameters are for atoms at rest. Velocities are for the γ ray of 37.13 keV. The coupling is eQVzz, for the ground level's tabulated quadrupole moment Q of −543 mb (Stone, IAEA, INDC(NDS)-0833, 2021).", "The hyperfine field rests on the calculated magnetic order, leaves out its orbital and dipolar parts, and isn't given as a value. At Sb in Pd₂MnSb it was 15% too large (Phys. Rev. C 13, OSTI 7362589).", "The isomer shift is against InSb, from the density at the nucleus by a straight line that is fitted to the measured shifts of 16 sites. In our tests that line put InSb itself at +0.47 mm/s, and not at zero. How well it ranks similar crystals hasn't been tested.", "Spin–orbit coupling is left out, which can move the gradients at and beside Sb and Te. In our tests it moved some heavy elements' by next to nothing, and Bi's in Bi₂Se₃ by over half.", "The gradients are those of the magnetic state, whose order, uneven filling of the orbitals or slight distortion can give a site a gradient or an asymmetry that the structure's symmetry forbids.", "The remaining notes are on the crystal's structure and ground state.", "r²SCAN+rVV10 can choose the wrong magnetic order, or give one to a crystal that really has none."], "caution": "The crystal's structure or ground state is in some doubt; see the notes after the results.", "structure": {"cell": {"a": 7.307, "b": 4.209, "c": 7.822, "beta": 107.98}, "sites": [["Na", "1a", 0, 0, 0], ["Na", "1e", 0.5, 0.5, 0], ["Cr", "1f", 0, 0.5, 0.5], ["Sb", "1g", 0.5, 0, 0.5], ["Te", "2m", 0.2149, 0, 0.71], ["Te", "2n", 0.2355, 0.5, 0.2759]], "relaxed_in": "r²SCAN+rVV10", "starting_structure": "a calculated one from the Alexandria database"}, "values": {"sites": {"Sb": {"isomer_shift_mm_per_s": -6.94, "quadrupole_coupling_mm_per_s": -1.16, "Vzz_1e21_V_per_m2": 2.64, "asymmetry": 0.17, "Vzz_axis": "at 47° to its shortest bond (to Te)", "contact_hyperfine_field_T": null}}}, "ground_state": {"method": "r²SCAN+rVV10", "program": "dft", "energy_above_hull_meV_per_atom": 37, "magnetic_order": "ferromagnetic", "kind_of_order_is_decided_in_this_method": false}, "notes_on_the_results": {"notes": ["At Sb the calculation gives a contact hyperfine field of −11.5 T, counted as positive along the crystal's net spin moment.", "By Löwdin's projections, Sb's valence shell holds 1.94 s and 2.65 p electrons, of which the p orbital along the axis of Vzz holds 0.88 electrons, and the two across it 0.89 each on average. These counts move charge from anions to cations, so they compare only between sites with like neighbours, and to about 0.03 electron. In our tests an imbalance of under 0.2 electron followed the gradient poorly. In a few test crystals an s electron was worth about −19 mm/s of shift, and a p electron +1.", "The remaining notes are on the crystal's structure and ground state.", "The magnetic order is undecided, since the lowest states are too close to rank with confidence.", "The gap depends on the order: in r²SCAN+rVV10 and on the same k-points, another state, with opposed spins and no net moment, has a gap of 0.39 eV.", "Calculated moments can open a gap as narrow as this crystal's in one that is really a metal, as r²SCAN's do in TaSe₂, though a real gap may also be wider."]}, "run_times": {"this_property": ["r²SCAN+rVV10 single point with electric field gradients, 2 runs (8 atoms, spin-polarised): 38 s (840 k-points) and 3.5 min (1,728 k-points) on 16 vCPUs.", "r²SCAN+rVV10 single point (8 atoms, 432 k-points, spin-polarised): 25 s on 16 vCPUs (AMD EPYC).", "Together these used 73 vCPU-minutes."]}}